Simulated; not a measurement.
{"formula": "ScZr2TaO", "space_group": "P4/mmm", "property": "orbital make-up of the electronic states", "method": {"name": "r²SCAN, with Löwdin's projections of the states", "program": "our DFT code", "known_error": "In our tests on 61 crystals, our DFT code and VASP agreed within 0.05 eV on a centre and 1 point on a share nine times in ten, but another choice of orbitals often changes a share by 10 to 60% of itself, and typically moves a centre by 0.1 eV, or by 0.3 for an early metal's d and 0.7 for a metal's p."}, "notes": ["Our DFT code projects the states on free atoms' orbitals, made orthogonal by Löwdin's method, and our own script averages over energy, so counts and shares are approximate.", "A shell's centre is the mean energy of the middle 80% of its filled states, over all its element's atoms, and its marks are the means around their 10% and 90% points. Its count includes its share of the bonds, so a formally empty shell has one too.", "What a shell has below the lowest energy that is counted, as in the 2s bands of N, O and F, is left out, so its count can be short.", "Energies are from the Fermi level, and states are counted down to −12 eV. A shell may have gaps between its marks, so its centre is a mean and needn't be a level. Weight in a distant band can pull a mark far out, and the centre too.", "Densities of states are of both spins, and are converged to about 5%, except beside narrow peaks and in dips. Those at the Fermi level are averaged over about 0.1 eV, so beside a steep edge they take in its tail.", "The rest of the states lies in shells that aren't named, such as most elements' outer s, or in no orbital, as between the atoms. Most metals' empty p shells aren't projected on, so their neighbours' counts and shares take in part of that weight.", "The d shell of Sc is wide enough to take in part of the neighbours' states, so its weight in the filled states and at the Fermi level can be too high.", "These states are calculated without spin–orbit coupling, which would split Ta 5d."], "structure": {"cell": {"a": 4.548, "c": 4.262}, "sites": [["Sc", "1a", 0, 0, 0], ["Zr", "2e", 0, 0.5, 0.5], ["Ta", "1c", 0.5, 0.5, 0], ["O", "1b", 0, 0, 0.5]], "relaxed_in": "r²SCAN", "starting_structure": "a calculated one from the Alexandria database"}, "values": {"filled_shells": {"Sc 3d": {"electrons_per_atom": 1.7, "centre_eV": -1.95, "lower_mark_eV": -6.5, "upper_mark_eV": -0.4}, "Zr 4d": {"electrons_per_atom": 3.0, "centre_eV": -1.76, "lower_mark_eV": -5.5, "upper_mark_eV": -0.4}, "Ta 5d": {"electrons_per_atom": 4.0, "centre_eV": -1.25, "lower_mark_eV": -2.3, "upper_mark_eV": -0.3}, "O 2p": {"electrons_per_atom": 4.9, "centre_eV": -6.9, "lower_mark_eV": -7.7, "upper_mark_eV": -5.9}}, "states_at_the_fermi_level_per_eV_per_atom": 0.59, "mean_states_per_eV_per_atom_in_ranges_from_the_fermi_level": {"−1.5 to 0 eV": 0.91, "−0.3 to 0 eV": 0.69, "0 to 0.3 eV": 0.57, "0 to 1.5 eV": 0.77}, "shares_at_the_fermi_level_percent": {"Zr 4d": 36, "Ta 5d": 33, "Sc 3d": 12, "O 2p": 1, "the rest": 18}, "states_at_the_fermi_level_per_eV_per_atom_of_its_element": {"Sc 3d": 0.35, "Zr 4d": 0.53, "Ta 5d": 0.97, "O 2p": 0.017}}, "ground_state": {"method": "r²SCAN", "program": "our DFT code", "energy_above_hull_meV_per_atom": 132, "magnetic_order": "none"}, "notes_on_the_results": {"notes": ["Within 1.5 eV of the Fermi level the density of states, per eV and atom and averaged over about 0.1 eV, is highest (1.20) at +1.35 eV. Within 1.5 eV of the Fermi level it is lowest (0.55) at +0.55 eV."]}, "run_times": {"this_property": ["Our DFT code, r²SCAN single point with density of states (5 atoms, 8×8×8 k-mesh, 3,600-point k-mesh for the density of states): 66 s on 4 vCPUs (Intel Xeon)."]}}